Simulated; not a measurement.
{"formula": "Sr6Bi3Sb", "space_group": "P2_1/c", "property": "Mössbauer parameters", "of": {"nucleus": "121Sb"}, "method": {"name": "r²SCAN+rVV10", "program": "dft", "known_error": "In our tests its isomer shifts missed 16 measured ones by 0.5 mm/s on average, and its quadrupole couplings missed 83 measured ones of various elements, three of them Sb's, by 10% in the median."}, "notes": ["The parameters are for atoms at rest. Velocities are for the γ ray of 37.13 keV. The coupling is eQVzz, for the ground level's tabulated quadrupole moment Q of −543 mb (Stone, IAEA, INDC(NDS)-0833, 2021).", "The isomer shift is against InSb, from the density at the nucleus by a straight line that is fitted to the measured shifts of 16 sites. In our tests that line put InSb itself at +0.47 mm/s, and not at zero. How well it ranks similar crystals hasn't been tested.", "Spin–orbit coupling is left out, which can move the gradients at and beside Bi and Sb. In our tests it moved some heavy elements' by next to nothing, and Bi's in Bi₂Se₃ by over half.", "The remaining notes are on the crystal's structure and ground state.", "The ground state's two gaps alone don't show whether spin–orbit coupling has inverted the bands.", "Without spin–orbit coupling, the gap in r²SCAN+rVV10 of a compound of Pb, Bi or Po can be far wider than the real one, as it is in PbTe and Bi₂Te₃.", "With spin–orbit coupling a gap in r²SCAN+rVV10 is usually too narrow, unless the bands are inverted, so it needn't be nearer the real one than the gap without."], "values": {"sites": {"Sb": {"isomer_shift_mm_per_s": 1.33, "quadrupole_coupling_mm_per_s": -3.39, "Vzz_1e21_V_per_m2": 7.72, "asymmetry": 0.79, "Vzz_axis": "at 68° to its shortest bond (to Sr)"}}}, "structure": {"cell": {"a": 8.258, "b": 8.828, "c": 14.233, "beta": 124.95}, "sites": [["Sr", "4e", 0.1137, 0.1832, 0.4311], ["Sr", "4e", 0.2405, 0.6902, 0.4227], ["Sr", "4e", 0.4065, 0.0802, 0.2516], ["Bi", "2a", 0, 0, 0], ["Bi", "4e", 0.2207, 0.0798, 0.7468], ["Sb", "2d", 0.5, 0, 0.5]], "relaxed_in": "r²SCAN+rVV10", "starting_structure": "a calculated one from the Alexandria database"}, "ground_state": {"method": "r²SCAN+rVV10", "program": "dft", "energy_above_hull_meV_per_atom": 89, "magnetic_order": "none"}, "notes_on_the_results": {"notes": ["By Löwdin's projections, Sb's valence shell holds 1.46 s and 4.14 p electrons, of which the p orbital along the axis of Vzz holds 1.36 electrons, and the two across it 1.39 each on average. These counts move charge from anions to cations, so they compare only between sites with like neighbours, and to about 0.03 electron. In our tests an imbalance of under 0.2 electron followed the gradient poorly. In a few test crystals an s electron was worth about −19 mm/s of shift, and a p electron +1."]}, "run_times": {"this_property": ["r²SCAN+rVV10 single point with electric field gradients (20 atoms, 54 k-points): 21 s on 16 vCPUs (AMD EPYC).", "r²SCAN+rVV10 single point (20 atoms, 54 k-points): 27 s on 16 vCPUs (AMD EPYC).", "Together these used 13 vCPU-minutes."]}}